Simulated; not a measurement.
{"material": "amorphous SiO₂/largely crystalline HfO₂ with an oxide layer of 75% Ac and 25% Pm", "family": "dipole layers between amorphous silica and largely crystalline hafnia", "design": {"dopant": "Ac", "codopant": "Pm", "share": 25}, "added_cations_1e14_per_cm2": {"Ac": 5.44, "Pm": 1.81}, "method": "Learned potentials made this structure. NEP89 quenched the two films, and PET-MAD relaxed them, and then, with every mass set to 25 u, melted the middle of the stack at 5000 K, held it at 3200 K for 4.5 ps, cooled it to 1400 K in 9 ps and then to 100 K, and relaxed it. r²SCAN in our DFT code at 500 eV (PAW, Γ point, dipole correction) then relaxed it for up to 12 steps, towards 0.12 eV/Å. Atoms tagged 0 stayed where the potentials put them, and those tagged 2 moved as one body. The undoped stacks' and crystalline oxides' values were calculated beforehand in our DFT code, with the same PAW files. A threshold shift is the vacuum step of a blank, which is the same stack with a layer of HfO₂, less this stack's. The learned potential is poor for open 4f shells, so it melted La in place of Pm, and only the DFT relaxation tells the two apart. There Pm is trivalent, with its 4f electrons held in the core, so their levels are left out of the gap.", "check_against_measurements": "This method missed its check: for six elements, differences between mean shifts were 0.32 V off, where 0.25 was allowed and predicting no change gives 0.44. That supports a large change's direction, and not its size. The other quantities are unchecked. No measured shift was compared for Ac. No measured shift was compared for Pm.", "limits": "There is no silicon channel, gate metal or fixed charge, and the layer was put at the interface by hand. The potentials have no explicit long-range electrostatics. PET-MAD's energies favour large dipoles more than r²SCAN's do, so it probably exaggerates differences between layers. The slab's free faces can set its gap. The melt's height is fixed by an assumed volume for each oxide, which the added thickness mostly repeats.", "note": "This is one small glass. Its step scatters from glass to glass by 0.6 to 1.2 V, depending on the layer, so only the mean of many is a prediction. A state's shares are as our DFT code divides it among the atoms, and another division would give other shares.", "caution": "Some of these results are doubtful; see the notes after them.", "zero_of_the_shifts": "The blank only adds HfO₂ to HfO₂, which should shift nothing, yet its vacuum step lies 0.26 ± 0.05 V from that of the stack with no layer, for an unknown cause. So the zero of these shifts is unsure by about that much, and those from the blank were mostly more negative than the measured ones.", "threshold_shift_of_all_cells_V": {"mean": -0.536, "standard_error": 0.059, "cells": 127, "mean_from_the_stack_with_no_layer": -0.267}, "r2SCAN": {"vacuum_step_hafnia_less_silica_eV": -0.199, "slab_gap_eV": 3.969, "highest_filled_state_shares": {"Si": 0.0, "O": 0.89, "Hf": 0.01, "Ac": 0.07, "Pm": 0.02}, "lowest_empty_state_shares": {"Si": 0.05, "O": 0.62, "Hf": 0.02, "Ac": 0.17, "Pm": 0.13}, "threshold_shift_V": -1.274, "largest_force_left_eV_per_angstrom": 0.082, "dopants": {"Ac": {"effective_coordination_number": 4.92, "oxygen_bond_angstrom": 2.473, "share_of_its_oxygens_on_Si": 0.36, "share_of_its_oxygens_on_Hf": 0.55}, "Pm": {"effective_coordination_number": 4.52, "oxygen_bond_angstrom": 2.299, "share_of_its_oxygens_on_Si": 0.45, "share_of_its_oxygens_on_Hf": 0.27}}, "Si_O_Si_bridges": 43, "oxygens_on_one_Si": 10, "O_O_bonds": 0}, "structure_from_the_learned_potentials": {"cell_angstrom": [10.5, 10.5, 30.0], "elements": "Si Si O O O O O Si O O Si O O O Si O O O Si O O Si Si O O O O Si O O O O Si O Si O Si O Si O O O O O Si O Si Si Si O O Si Si O O O O O O Si O O O O O Si O Si Si O Si O O O O Hf O Hf Hf Hf O O O O O O Hf Hf Hf O O O Hf Hf Hf O O O O O Hf O O O O Hf Hf O O Hf O Hf O O O Hf Hf O O O Hf Hf O O Hf O Hf Hf O Hf O Hf O O O O O O O O O O O O O Ac Pm O O O O O Pm O O Ac O O O Ac Ac Ac O Ac", "tags": "00011101010000001100100100011011000111101101111110000000010110110001011022212212211211211212211211212222111122221212121212111122212211111111222211111111111111111111", "positions_angstrom": [[7.484, 8.54, 6.314], [7.099, 0.85, 6.303], [1.597, 6.34, 5.972], [2.758, 10.427, 12.58], [5.414, 4.895, 12.245], [8.531, 10.272, 11.845], [4.735, 9.194, 8.981], [7.81, 8.802, 12.406], [6.748, 2.186, 5.437], [9.361, 10.022, 9.239], [2.865, 2.581, 6.439], [6.34, 3.605, 7.547], [8.898, 7.745, 6.361], [1.711, 3.65, 6.003], [1.023, 4.974, 6.614], [5.766, 0.5, 7.203], [2.771, 5.158, 12.559], [8.069, 4.642, 12.071], [5.43, 6.338, 6.078], [4.28, 2.982, 5.799], [6.459, 2.559, 11.671], [6.027, 9.98, 8.453], [9.657, 0.68, 8.133], [9.823, 2.749, 11.491], [5.428, 6.012, 7.693], [2.886, 7.628, 7.929], [1.308, 4.886, 8.216], [3.978, 4.12, 12.17], [1.423, 6.331, 10.541], [9.919, 5.189, 6.422], [6.804, 0.051, 9.777], [0.156, 5.056, 12.514], [6.574, 5.019, 8.33], [10.076, 2.051, 8.927], [5.82, 3.424, 6.006], [1.583, 3.001, 10.214], [3.693, 7.694, 17.143], [3.862, 2.936, 13.266], [1.446, 6.029, 12.16], [6.456, 7.503, 5.648], [3.43, 1.146, 10.298], [9.814, 4.937, 10.029], [7.07, 8.876, 7.862], [1.378, 7.328, 13.07], [6.624, 4.127, 11.432], [6.585, 4.692, 9.897], [9.564, 4.371, 11.529], [2.425, 0.07, 11.032], [8.166, 9.798, 10.289], [3.097, 2.569, 8.039], [2.08, 8.963, 5.843], [1.762, 10.338, 6.673], [2.645, 7.499, 6.324], [8.332, 1.097, 7.323], [2.472, 10.2, 8.117], [7.482, 9.965, 5.503], [10.321, 6.966, 8.373], [2.528, 9.081, 10.347], [4.007, 6.961, 5.635], [0.506, 5.797, 9.313], [0.857, 0.614, 10.901], [2.395, 1.121, 5.919], [7.866, 8.258, 10.825], [3.935, 3.674, 10.556], [0.201, 0.15, 7.003], [9.241, 6.435, 7.251], [7.943, 5.784, 7.943], [0.286, 2.078, 10.389], [3.154, 8.936, 8.851], [0.362, 5.529, 15.846], [3.063, 2.641, 9.667], [5.884, 4.93, 5.35], [5.665, 4.232, 22.633], [5.668, 7.733, 22.627], [8.193, 0.739, 22.828], [0.116, 7.751, 20.566], [8.19, 7.737, 22.824], [4.409, 0.732, 24.211], [5.373, 0.712, 20.541], [9.658, 4.235, 24.222], [2.939, 7.73, 22.818], [4.004, 0.703, 18.851], [4.25, 9.439, 20.65], [0.418, 0.746, 22.629], [4.269, 6.044, 20.74], [1.544, 5.926, 20.965], [4.41, 4.231, 24.216], [8.054, 2.572, 19.244], [2.756, 9.552, 19.236], [5.699, 2.485, 24.59], [1.403, 0.693, 18.854], [0.414, 4.233, 22.64], [9.659, 7.736, 24.211], [8.06, 6.04, 19.083], [0.158, 4.245, 20.458], [3.259, 2.478, 24.645], [5.825, 0.373, 15.085], [1.546, 9.55, 20.933], [0.45, 9.487, 24.573], [9.518, 9.507, 20.733], [1.827, 9.483, 23.106], [0.417, 7.732, 22.629], [2.943, 0.736, 22.82], [3.26, 9.481, 24.631], [9.516, 5.972, 20.583], [0.152, 0.779, 20.546], [5.434, 4.27, 20.509], [8.302, 9.628, 17.127], [8.509, 5.991, 24.644], [9.662, 0.737, 24.214], [5.67, 0.743, 22.631], [1.823, 2.483, 23.119], [8.308, 6.279, 17.03], [5.698, 9.484, 24.578], [6.796, 2.497, 20.931], [7.075, 5.985, 23.116], [2.842, 2.553, 19.13], [8.19, 4.236, 22.836], [9.234, 0.807, 19.022], [3.26, 5.986, 24.642], [5.474, 7.732, 20.511], [7.077, 9.487, 23.114], [1.506, 7.711, 19.094], [1.521, 4.262, 18.922], [8.077, 9.493, 19.21], [1.561, 2.466, 20.87], [4.408, 7.73, 24.206], [1.822, 5.98, 23.118], [8.512, 9.486, 24.642], [2.804, 5.909, 19.323], [0.449, 5.988, 24.59], [7.075, 2.487, 23.121], [4.096, 7.686, 18.781], [6.662, 0.748, 18.96], [6.785, 9.504, 20.941], [2.732, 9.024, 17.156], [6.804, 6.009, 20.911], [6.812, 7.782, 18.983], [9.366, 7.82, 18.903], [4.29, 2.474, 20.62], [8.511, 2.485, 24.65], [5.698, 5.984, 24.583], [0.451, 2.482, 24.593], [2.939, 4.232, 22.833], [6.36, 9.086, 13.0], [0.265, 7.578, 16.835], [8.972, 4.299, 16.135], [9.52, 2.567, 20.724], [8.763, 8.214, 13.546], [6.772, 4.275, 18.965], [4.034, 4.289, 18.963], [2.767, 6.327, 17.106], [0.461, 9.343, 13.189], [4.906, 7.705, 16.147], [0.279, 9.536, 15.331], [5.484, 1.602, 16.959], [9.311, 4.206, 18.716], [7.933, 2.372, 17.11], [0.278, 2.802, 15.701], [2.201, 4.134, 15.523], [6.918, 8.626, 15.498], [10.213, 0.836, 16.803], [3.177, 2.581, 17.056], [5.233, 0.864, 12.77]]}, "structure_after_r2SCAN": {"cell_angstrom": [10.5, 10.5, 30.0], "elements": "Si Si O O O O O Si O O Si O O O Si O O O Si O O Si Si O O O O Si O O O O Si O Si O Si O Si O O O O O Si O Si Si Si O O Si Si O O O O O O Si O O O O O Si O Si Si O Si O O O O Hf O Hf Hf Hf O O O O O O Hf Hf Hf O O O Hf Hf Hf O O O O O Hf O O O O Hf Hf O O Hf O Hf O O O Hf Hf O O O Hf Hf O O Hf O Hf Hf O Hf O Hf O O O O O O O O O O O O O Ac Pm O O O O O Pm O O Ac O O O Ac Ac Ac O Ac", "tags": "00011101010000001100100100011011000111101101111110000000010110110001011022212212211211211212211211212222111122221212121212111122212211111111222211111111111111111111", "positions_angstrom": [[7.484, 8.54, 6.314], [7.099, 0.85, 6.303], [1.597, 6.34, 5.972], [2.68, 10.482, 12.54], [5.475, 5.012, 12.186], [8.625, 10.281, 11.777], [4.735, 9.194, 8.981], [7.832, 8.835, 12.394], [6.748, 2.186, 5.437], [9.359, 9.989, 9.19], [2.865, 2.581, 6.439], [6.34, 3.605, 7.547], [8.898, 7.745, 6.361], [1.711, 3.65, 6.003], [1.023, 4.974, 6.614], [5.766, 0.5, 7.203], [2.864, 5.378, 12.446], [8.13, 4.734, 12.067], [5.43, 6.338, 6.078], [4.28, 2.982, 5.799], [6.517, 2.642, 11.647], [6.027, 9.98, 8.453], [9.657, 0.68, 8.133], [9.862, 2.809, 11.507], [5.428, 6.012, 7.693], [2.886, 7.628, 7.929], [1.308, 4.886, 8.216], [4.024, 4.26, 12.094], [1.48, 6.41, 10.429], [9.919, 5.189, 6.422], [6.82, 0.068, 9.751], [0.27, 5.157, 12.45], [6.574, 5.019, 8.33], [10.076, 2.051, 8.927], [5.82, 3.424, 6.006], [1.586, 3.044, 10.199], [3.385, 8.513, 16.752], [3.89, 3.08, 13.156], [1.505, 6.199, 12.05], [6.456, 7.503, 5.648], [3.425, 1.197, 10.274], [9.843, 4.959, 10.027], [7.07, 8.876, 7.862], [1.37, 7.522, 12.892], [6.688, 4.198, 11.43], [6.624, 4.737, 9.887], [9.627, 4.437, 11.553], [2.417, 0.114, 10.994], [8.174, 9.792, 10.26], [3.097, 2.569, 8.039], [2.08, 8.963, 5.843], [1.762, 10.338, 6.673], [2.645, 7.499, 6.324], [8.332, 1.097, 7.323], [2.472, 10.2, 8.117], [7.482, 9.965, 5.503], [10.321, 6.966, 8.373], [2.528, 9.112, 10.331], [4.007, 6.961, 5.635], [0.516, 5.808, 9.297], [0.839, 0.64, 10.843], [2.395, 1.121, 5.919], [7.834, 8.28, 10.804], [3.945, 3.786, 10.476], [0.201, 0.15, 7.003], [9.241, 6.435, 7.251], [7.943, 5.784, 7.943], [0.289, 2.127, 10.385], [3.154, 8.936, 8.851], [0.073, 6.346, 15.595], [3.073, 2.701, 9.664], [5.884, 4.93, 5.35], [5.47, 5.09, 22.235], [5.472, 8.59, 22.229], [7.998, 1.597, 22.429], [-0.09, 8.562, 20.199], [7.995, 8.595, 22.426], [4.213, 1.59, 23.812], [5.195, 1.555, 20.134], [9.463, 5.093, 23.824], [2.743, 8.587, 22.42], [3.833, 1.539, 18.478], [4.062, 10.277, 20.261], [0.223, 1.603, 22.231], [4.079, 6.91, 20.337], [1.345, 6.768, 20.582], [4.215, 5.088, 23.818], [7.851, 3.385, 18.846], [2.561, 10.4, 18.85], [5.503, 3.342, 24.192], [1.232, 1.548, 18.474], [0.219, 5.09, 22.241], [9.464, 8.593, 23.813], [7.838, 6.848, 18.757], [-0.043, 5.074, 20.07], [3.064, 3.336, 24.247], [5.748, 0.792, 14.958], [1.371, 10.423, 20.554], [0.255, 10.345, 24.175], [9.352, 10.358, 20.337], [1.632, 10.341, 22.708], [0.221, 8.589, 22.231], [2.747, 1.593, 22.422], [3.065, 10.338, 24.233], [9.311, 6.764, 20.266], [-0.024, 1.633, 20.142], [5.213, 5.106, 20.111], [8.322, 10.327, 16.817], [8.314, 6.848, 24.246], [9.467, 1.594, 23.816], [5.474, 1.6, 22.233], [1.628, 3.34, 22.721], [7.958, 7.061, 16.692], [5.503, 10.341, 24.18], [6.604, 3.322, 20.544], [6.88, 6.843, 22.718], [2.653, 3.384, 18.738], [7.995, 5.094, 22.438], [9.066, 1.655, 18.62], [3.065, 6.843, 24.244], [5.27, 8.596, 20.088], [6.882, 10.345, 22.716], [1.287, 8.572, 18.751], [1.313, 5.091, 18.534], [7.924, 10.345, 18.837], [1.366, 3.315, 20.499], [4.212, 8.588, 23.808], [1.627, 6.838, 22.72], [8.316, 10.344, 24.244], [2.592, 6.747, 18.936], [0.254, 6.845, 24.192], [6.879, 3.344, 22.723], [3.864, 8.541, 18.372], [6.494, 1.577, 18.565], [6.602, 10.344, 20.554], [2.458, 9.861, 16.777], [6.607, 6.89, 20.512], [6.568, 8.668, 18.519], [9.107, 8.572, 18.622], [4.102, 3.315, 20.236], [8.316, 3.343, 24.252], [5.503, 6.842, 24.184], [0.255, 3.34, 24.195], [2.744, 5.089, 22.435], [6.398, 9.217, 12.946], [-0.017, 8.412, 16.524], [8.778, 5.088, 15.882], [9.32, 3.409, 20.329], [8.825, 8.264, 13.488], [6.556, 5.095, 18.608], [3.824, 5.137, 18.588], [2.462, 7.149, 16.788], [0.362, 9.525, 12.932], [4.542, 8.4, 15.704], [0.119, 10.242, 14.883], [5.286, 2.389, 16.507], [9.09, 5.068, 18.335], [7.711, 3.211, 16.735], [-0.017, 3.637, 15.342], [1.912, 4.992, 15.251], [6.772, 8.994, 15.512], [10.077, 1.604, 16.346], [2.953, 3.388, 16.71], [5.158, 0.938, 12.699]]}, "notes_on_the_results": {"known_limit": "Where our DFT code holds a lanthanide's 4f shell in the core, it uses pslibrary's PAW files with an added f projector. That projector was set by agreement with VASP, so a repeat in VASP isn't wholly independent. "}, "run_times": ["melt and quench of 2 cells with the learned potential PET-MAD, 64 runs (164 atoms): 2,032 to 6,404 s each on 4 vCPUs (AMD EPYC, Intel Xeon).", "r²SCAN relaxation in our DFT code, 127 runs (164 atoms): 385 to 2,608 s each on 16 vCPUs (AMD EPYC, Intel Xeon).", "HSE06 single point in our DFT code, 4 runs (164 atoms): 927 to 1,540 s each on 16 vCPUs (AMD EPYC)."]}